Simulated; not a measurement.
{"formula": "RbClO3", "space_group": "R3m", "property": "relaxed structure and ground state", "method": {"name": "RPBE", "program": "dft", "in_general": "The crystal is relaxed with density functional theory in a plane-wave PAW code, using RPBE, a GGA functional, with spin. DFT starts from a learned potential's guess (PET-MAD or PET-OMat) where that lies near the starting structure, and from the starting structure too where the guess goes far. A few collinear magnetic orders are tried wherever a moment survives, and the relaxation keeps the starting symmetry unless such an order lowers it. All this is at 0 K, for perfectly ordered crystals, without zero-point energy, spin–orbit coupling, a Hubbard U or long-range dispersion forces."}, "values": {"volume_Å3_per_atom": 23.48, "density_g_per_cm3": 2.39, "formation_energy_eV_per_atom": -0.606, "band_gap_eV": 5.34, "least_direct_gap_eV": 5.56, "magnetic_order": "none"}, "structure": {"cell": {"a": 6.164, "c": 10.703}, "sites": [["Rb", "3a", 0, 0, 0], ["Cl", "3a", 0, 0, 0.5013], ["O", "9b", 0.1325, 0.8675, 0.4492]], "relaxed_in": "RPBE", "starting_structure": "a measured one from the Crystallography Open Database", "before_relaxation": {"space_group": "R3m", "cell": {"a": 6.092, "c": 8.173}, "sites": [["Rb", "3a", 0, 0, 0], ["Cl", "3a", 0, 0, 0.4668], ["O", "9b", 0.1296, 0.8704, 0.3981]]}}, "measured": ["Measured at an unlisted temperature: a = 6.092 Å and c = 8.173 Å (Brunton, Materials Research Bulletin 8, 791, 1973; COD 1524107). The relaxed volume is 34.1% larger. In the measured cell, the relaxed fractional coordinates put every atom within 0.31 Å of its measured place."], "notes_on_the_results": {"notes": ["Relaxed RbClO₃: space group R3m, 5 atoms in the primitive cell, 23.48 Å³ per atom, 2.39 g/cm³", "Neighbours: Rb has 9 O (3 at 3.16 and 6 at 3.34 Å). Cl has 3 O at 1.52 Å. O has 1 Cl at 1.52 Å and 3 Rb (1 at 3.16 and 2 at 3.34 Å).", "DFT ends in this structure from a learned potential's guess, which lay near the starting structure.", "Formation energy: −0.606 eV per atom, from bcc Rb (space group Im-3m), Cl₂ molecules and O₂ molecules.", "Magnetism: no moments survive from a start with parallel spins.", "Band gap (RPBE): 5.34 eV, indirect, from the zone-boundary point k = (0, 0, 1.5) to Γ. The least direct gap is 5.56 eV, at the zone-boundary point k = (0, 0, 1.5). Here k is in the reciprocal axes of the conventional cell."]}, "run_times": {"this_calculation": ["RPBE single point (5 atoms, 108 k-points, spin-polarised): 5 s on 4 vCPUs (Intel Xeon).", "RPBE relaxation, 3 runs (5 atoms): from 5 s (80 k-points, 2 steps) to 9 s (400 k-points, 2 steps) on 4 vCPUs (Intel Xeon), summing to 23 s.", "RPBE single point with band energies, 2 runs (5 atoms, 80 k-points): 4 s (bands at 6 k-points) and 7 s (bands at 72 k-points) on 4 vCPUs (Intel Xeon).", "Together these used 2.6 vCPU-minutes."]}}